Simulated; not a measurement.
{"material": "amorphous Ge₃₂Se₂₅Te₂₄S₁₉", "nominal_atomic_percent": {"Ge": 32.0, "S": 19.0, "Se": 25.0, "Te": 24.0}, "how_its_cells_were_made": "A learned potential (a NEP) cooled 6 melts of about 100 atoms (starting temperature 1200 K) at 0.7 K/ps, under 0.3 GPa, and another, PET-MAD, annealed them. VASP, in r²SCAN+rVV10 without spin, then relaxed each glass's atoms and volume at 0 K. The melts were cooled under a load, which was chosen to bring six trial glasses near their measured densities. So fast a quench leaves more disorder than a real glass has, and the composition may really crystallise or unmix.", "cell": "Number 3 of 6. One cell's values scatter about the glass's.", "atoms_in_the_cell": {"Ge": 32, "S": 19, "Se": 25, "Te": 24}, "structure": {"method": "A learned potential's quench, last relaxed in r²SCAN+rVV10 by our DFT code.", "cubic_cell_side_angstrom": 14.58, "positions_angstrom": {"Ge": [[13.47, 1.6, 11.67], [2.89, 12.43, 14.3], [0.22, 2.83, 4.28], [4.78, 7.88, 13.05], [7.99, 8.45, 11.31], [7.56, 0.44, 8.14], [1.3, 9.28, 13.74], [7.2, 2.33, 14.08], [7.14, 10.23, 8.18], [4.68, 4.82, 14.41], [10.16, 3.08, 13.09], [10.82, 9.82, 8.78], [11.05, 6.85, 13.05], [1.55, 6.6, 7.45], [14.21, 9.69, 7.54], [8.13, 9.85, 0.95], [0.05, 1.29, 6.19], [3.32, 1.37, 5.28], [12.18, 6.69, 7.36], [13.46, 5.1, 11.36], [0.44, 12.33, 11.81], [6.12, 0.03, 4.96], [5.68, 12.88, 1.52], [12.22, 14.19, 0.16], [9.65, 7.98, 3.12], [13.34, 14.31, 3.21], [8.17, 12.23, 10.79], [6.02, 13.36, 13.74], [1.57, 3.45, 12.75], [2.47, 10.41, 8.71], [12.74, 8.35, 1.34], [11.46, 11.57, 2.36]], "S": [[2.26, 2.24, 3.48], [0.48, 2.01, 10.1], [7.62, 13.68, 6.35], [1.3, 10.82, 6.64], [8.08, 3.38, 12.31], [11.42, 13.27, 3.8], [6.56, 9.3, 12.82], [6.29, 11.6, 9.77], [12.7, 7.28, 11.67], [2.22, 1.93, 11.2], [2.13, 10.6, 0.73], [8.07, 7.58, 1.67], [14.24, 2.46, 13.55], [1.4, 13.69, 13.28], [14.17, 13.56, 1.32], [10.99, 12.2, 0.31], [4.49, 12.06, 12.78], [10.77, 7.62, 8.85], [6.36, 3.84, 0.95]], "Se": [[5.5, 0.99, 13.09], [2.12, 1.65, 7.3], [5.5, 2.31, 5.3], [8.14, 12.55, 13.14], [14.1, 10.28, 12.53], [3.52, 6.45, 8.92], [3.96, 13.65, 5.09], [2.9, 3.24, 0.1], [2.89, 8.92, 12.0], [11.19, 4.85, 14.36], [3.46, 13.73, 1.61], [8.88, 6.44, 12.12], [9.52, 10.42, 3.21], [11.07, 8.88, 14.31], [0.81, 8.42, 9.17], [11.73, 6.83, 2.88], [13.42, 10.28, 2.53], [13.05, 8.41, 5.91], [1.29, 5.56, 11.85], [1.24, 12.47, 9.63], [12.76, 11.15, 8.76], [0.35, 13.85, 4.92], [7.1, 8.03, 9.13], [5.33, 0.62, 8.94], [9.3, 10.97, 7.43]], "Te": [[0.38, 7.26, 0.6], [12.78, 2.24, 2.81], [2.76, 8.15, 5.08], [5.57, 7.81, 5.4], [12.62, 0.79, 7.79], [9.35, 14.29, 9.86], [9.47, 1.37, 0.39], [12.69, 13.66, 11.96], [5.72, 10.41, 2.16], [7.46, 14.26, 2.76], [10.43, 5.31, 5.96], [13.73, 5.0, 8.52], [8.94, 7.6, 5.59], [5.77, 3.04, 9.61], [8.61, 2.81, 7.75], [5.16, 5.57, 11.96], [0.21, 5.42, 4.17], [10.63, 1.77, 6.11], [6.04, 10.46, 5.8], [4.23, 7.16, 0.92], [9.94, 10.26, 11.26], [2.95, 5.56, 4.02], [5.08, 4.91, 7.67], [11.26, 2.62, 10.77]]}}, "density": {"method": "The volume that VASP's r²SCAN+rVV10 gave after the learned potential's quench.", "known_error": "It was about 4% under the measured density in 32 chalcogenide glasses and films.", "g_per_cm3": 4.27}, "thermal_conductivity": {"method": "Calculated by the harmonic theory of Allen and Feldman, in r²SCAN+rVV10 without spin, by our plane-wave PAW DFT code. That relaxed the cell's atoms again at its volume, to 0.003 eV/Å, and found its force constants by perturbation theory, at 300 eV and Γ. They were interpolated to 4×4×4 wavevectors, with the long-ranged forces of the Born charges. A mode's diffusivity sums its couplings to the others by the heat flux, and we gave that sum's delta function a Gaussian's standard deviation of 0.42 meV, which is four spacings of the lower half of the modes. The modes have Bose–Einstein statistics, and the structure is frozen at every temperature. Anharmonicity, the long free paths of sound waves, any electrons' heat and a film's interfaces are left out.", "known_error": "It usually reads low, and it failed its check on changes. For about 35 chalcogenide glasses and films at room temperature, it gave a median of about 0.75 of the measured value, and 0.6 to 1.15 for eight in ten. Most bulk selenides read about 0.7, as did Ge₂Sb₂Te₅, the best-measured film, while one laboratory's films and two Te-rich glasses mostly read high. It followed the changes among bulk Ge–Ga–Se glasses, but among like tellurides it did worse than assuming none. Other temperatures are unchecked, and many such glasses soften or crystallise below 600 K.", "at_300_k_w_per_m_k": 0.134, "along_x_y_and_z_at_300_k_w_per_m_k": [0.164, 0.135, 0.102], "by_temperature_w_per_m_k": {"100 K": 0.121, "150 K": 0.128, "200 K": 0.131, "250 K": 0.133, "300 K": 0.134, "400 K": 0.135, "500 K": 0.135, "600 K": 0.135}}, "dielectric_response": {"method": "Perturbation theory in r²SCAN+rVV10 by our DFT code, on one shifted k-point, with the ions' part from the harmonic modes at Γ. One soft mode can dominate that part in a cell.", "known_error": "These weren't checked against measurements, and defect levels in a quenched cell's gap can inflate them. In 99 chalcogenide cells the electronic constant was a median 6% above that of a method in VASP, and the static one 9%. In this cell, the program warned that the k-points may be too few for this response.", "electronic_dielectric_constant": 8.19, "static_dielectric_constant": 12.4, "mean_born_charges_e": {"Ge": 2.4, "S": -1.66, "Se": -1.35, "Te": -0.48}}, "run_times": ["r²SCAN+rVV10 relaxation, perturbation theory with a field and Allen–Feldman sums in our DFT code (100 atoms): 958 s on 16 vCPUs (AMD EPYC)."]}